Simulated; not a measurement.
{"formula": "MnO", "space_group": "Fm-3m", "property": "sound speeds, the Debye temperature, and rough estimates of the thermal conductivity", "method": {"name": "Christoffel's equation for sound, starting from the crystal as relaxed in BLYP", "program": "dft", "run_in": "BLYP", "by_quantity": ["Debye temperature, longitudinal speed of sound, transverse speed of sound: BLYP, from the elastic constants"], "in_general": "The elastic constants, from strained cells in the ground state's own method, give the speeds and the Debye temperature. Cahill's model gives the conductivity of a glass, and Slack's formula a rough one for the crystal, with no scattering calculated and the anharmonicity guessed from Poisson's ratio. In our test on 51 measured crystals, with r²SCAN's elastic constants, Slack's was typically off by a factor of 2.6, either way. The ground state's own program gives the stresses. Our own scripts fit the elastic constants to them, and apply the published formulas."}, "structure": {"cell": {"a": 4.485}, "sites": [["Mn", "4a", 0, 0, 0], ["O", "4b", 0.5, 0.5, 0.5]], "relaxed_in": "BLYP", "starting_structure": "a measured one from the Crystallography Open Database"}, "values": {"longitudinal_sound_speed_of_a_polycrystal_in_km/s": 6.08, "shear_sound_speed_of_a_polycrystal_in_km/s": 2.8, "Debye_mean_of_the_sound_speeds_in_km/s": 3.1, "highest_sound_speed_in_any_direction_in_km/s": 6.54, "lowest_sound_speed_in_any_direction_in_km/s": 2.01, "acoustic_impedance_of_a_polycrystal_in_MRayl": 31.8, "Debye_temperature_from_the_elastic_constants_in_K": 412, "least_lattice_thermal_conductivity_at_300_K_by_Cahill's_model_in_W/(m_K)": 1.09, "lattice_thermal_conductivity_at_300_K_by_Slack's_formula_in_W/(m_K)": 6.7}, "notes_on_the_results": {"notes": ["Sound, from the elastic constants by the DFT code's BLYP: in a polycrystal 6.08 km/s lengthwise and 2.80 in shear, from a bulk modulus of 139 GPa, a shear modulus of 40.9 GPa and a density of 5.22 g/cm³. Its acoustic impedance is 31.8 MRayl.", "The three waves' speeds in km/s are 5.65, 3.49 and 3.49 along a. Over all directions they range from 2.01 to 6.54.", "Debye temperature: 412 K, from a mean speed of 3.10 km/s, which is over the single crystal's directions and weights the slowest waves most.", "Cahill's model gives 1.09 W/(m K) at 300 K for the conductivity that its lattice would have as a glass, which is roughly the least that it could have.", "Slack's formula gives 6.7 W/(m K) at 300 K, for 2 atoms in the primitive cell and a Grüneisen parameter of 2.27, which is only guessed from Poisson's ratio, 0.37. No scattering of phonons was calculated."]}, "run_times": {"this_calculation": ["BLYP relaxation in a fixed cell for the elastic constants, 4 runs (4 atoms, 1,323 k-points, spin-polarised, 1 step): 3 to 6 s each on 16 vCPUs (Intel Xeon), summing to 16 s.", "BLYP relaxation in a fixed cell for the elastic constants (4 atoms, 1,323 k-points, spin-polarised, 1 step): 3 s on 4 vCPUs (Intel Xeon).", "Together these used 4.5 vCPU-minutes."]}}